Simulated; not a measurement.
{"formula": "PrNdS2F2", "space_group": "P4mm", "property": "relaxed structure and formation energy", "method": {"name": "r²SCAN", "program": "our DFT code", "known_error": "On compounds of trivalent lanthanides with 4f in the core in our tests, it missed measured volumes by 1.5% and five formation enthalpies by 0.1 eV per atom on average. Its competing phases and elements may have used any of our builds. Put on one zero, their energies agreed within 0.13 meV per atom in nine of ten, but about one magnetic run in fifty ended in another state."}, "notes": ["A learned potential took the relaxation's first steps, and DFT finished it. No distortion of lower symmetry was looked for, except any that an order of spins or orbitals brings, so the crystal may be unstable against one.", "The hull is built from a list of measured and predicted phases of these elements, in the same method. Most of those were relaxed by a learned potential and then loosely by DFT, which in a few left the potential's cell as it was.", "A label such as S1 counts that element's sites, in the structure's order.", "Our list of phases has no other structure of this formula, so none was compared.", "Pr and Nd are calculated as trivalent, with their 4f electrons held in the core, so those moments and levels are left out. Their PAW files are pslibrary's, regenerated with an added f projector that was set by agreement with VASP.", "The gap in r²SCAN is typically 20 to 30% too narrow, by our tests."], "structure": {"cell": {"a": 3.967, "c": 6.952}, "sites": [["Pr", "1a", 0, 0, 0], ["Nd", "1b", 0.5, 0.5, 0.4566], ["S", "1a", 0, 0, 0.5778], ["S", "1b", 0.5, 0.5, 0.8759], ["F", "2c", 0.5, 0, 0.2299]], "relaxed_in": "r²SCAN", "before_relaxation": {"source": "a calculated one from the Open Quantum Materials Database", "space_group": "P4mm", "cell": {"a": 3.915, "c": 6.948}, "sites": [["Pr", "1a", 0, 0, 0], ["Nd", "1b", 0.5, 0.5, 0.4602], ["S", "1a", 0, 0, 0.5839], ["S", "1b", 0.5, 0.5, 0.8732], ["F", "2c", 0.5, 0, 0.2313]]}}, "values": {"formation_energy_eV_per_atom": -3.356, "energy_above_hull_meV_per_atom": 1, "band_gap_eV": 1.67, "gap_is_direct": true, "least_direct_gap_eV": 1.67, "density_g_per_cm3": 5.88, "volume_Å3_per_atom": 18.24, "magnetic_order_without_4f_moments": "none", "dimensions_of_bonding": 3, "is_polar": true, "nearest_neighbours_Å": {"Nd–F": 2.53, "Pr–F": 2.55, "Nd–S": 2.91}, "neighbours": {"Pr": "4 F at 2.55 Å and 5 S (4 at 2.93 and 1 at 2.94 Å)", "Nd": "4 F at 2.53 Å and 5 S (1 at 2.91 and 4 at 2.93 Å)", "S1": "4 Nd at 2.93 Å and 1 Pr at 2.94 Å", "S2": "1 Nd at 2.91 Å and 4 Pr at 2.93 Å", "F": "2 Nd at 2.53 Å and 2 Pr at 2.55 Å"}, "shortest_distances_of_other_pairs_Å": {"Pr–Pr": 3.97, "Nd–Nd": 3.97}, "lowest_mixture_of_other_formulas": [{"formula": "NdSF", "space_group": "P4/nmm", "share_of_atoms": 0.5, "formation_energy_eV_per_atom": -3.364, "structure_is_from": "the Materials Project"}, {"formula": "PrSF", "space_group": "P4/nmm", "share_of_atoms": 0.5, "formation_energy_eV_per_atom": -3.351, "structure_is_from": "the Materials Project"}], "energy_above_that_mixture_meV_per_atom": 1}, "notes_on_the_results": {"notes": ["Through its 5 S and 4 F, Pr shares faces with 4 Pr, edges with 8 Nd, and corners with 4 Pr. Through its 5 S and 4 F, Nd shares faces with 4 Nd, edges with 8 Pr, and corners with 4 Nd.", "The formation energy is relative to double hcp Pr, double hcp Nd, orthorhombic S₈ and F₂ molecules.", "Holding 4f in the core leaves false steps in formation energy from one lanthanide to the next. The energy above the hull mostly cancels these steps. A frozen 4f shell overstates the lanthanides' contraction. In our r²SCAN tests against measured cells, insulators' volumes were typically 2% too large with Pr or Nd and 1 to 2% too small with Dy to Tm, against 0.5% too large with Y, La or Lu. Pr's filled 4f level can really lie above the anions' bands, and narrow the gap greatly. Pr₂O₃'s measured optical gap is 3.9 eV (quoted by Boust et al., arXiv:2110.00400), while in our test HSE06 gave 5.3 with Pr's 4f shell frozen.", "No moments survive from a start with parallel spins.", "The band gap is direct, at Γ."]}, "run_times": {"relaxation_and_ground_state": ["The learned potential PET-OMat, first guess at the structure, which DFT may not use (6 atoms): 11 s on 4 vCPUs (AMD EPYC).", "Our DFT code, r²SCAN single point, 2 runs (6 atoms): 11 s (96 k-points, spin-polarised) and 12 s (384 k-points) on 4 vCPUs (Intel Xeon).", "Our DFT code, r²SCAN relaxation (6 atoms, 96 k-points, 7 steps): 12 s on 4 vCPUs (Intel Xeon).", "Our DFT code, r²SCAN single point with band energies, 2 runs (6 atoms, 96 k-points): 10 s (bands at 12 k-points) and 12 s (bands at 78 k-points) on 4 vCPUs (Intel Xeon).", "Together these used 4.5 vCPU-minutes."]}}